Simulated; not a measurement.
{"formula": "BiAl2Se4", "space_group": "P4/nnc", "property": "point defect", "of": {"defect": "As on Se's site"}, "method": {"name": "r²SCAN+rVV10 supercell at one k-point, searched from several starting structures in PBEsol, corrected for its size, and set against HSE06's band edges", "program": "VASP 6.6.1, with our DFT code for the band edges and the permittivity, and pydefect 0.10.1 for the correction", "known_error": "Twenty-four acceptors' levels were 0.26 eV from measured ones on average, and mostly too deep, and localised holes were up to 0.8 eV too deep; formation energies were 0.5 eV off for Schottky and Frenkel pairs, nearly all in halides, and a like calculation of neutral oxygen vacancies was 0.8 eV off."}, "notes": ["Charges from +3 to −1 were calculated, in a supercell of 56 atoms whose images lie 11.0 Å apart. There, at one mean-value k-point, away from Γ, VASP relaxed 13 defect structures with PBEsol, and then, with r²SCAN+rVV10, the best at each charge that the defect held. A relaxation stops, often at its first step in the second functional, once it is predicted to gain under 4 meV more in the first or 8 meV in the second, and that gain is counted. One that runs out of steps may have up to 50 meV left. The size correction (after Kumagai and Oba) uses a static permittivity of 8.7 to 17.3 by axis.", "The remaining notes are on the crystal's structure and ground state.", "Without spin–orbit coupling, the gap in r²SCAN+rVV10 of a compound of Pb, Bi or Po can be far wider than the real one, as it is in PbTe and Bi₂Te₃.", "With spin–orbit coupling a gap in r²SCAN+rVV10 is usually too narrow, so it needn't be nearer the real one than the gap without."], "caution": "Some of these results are doubtful; see the notes after them.", "structure": {"origin_choice": 2, "cell": {"a": 7.793, "c": 12.445}, "sites": [["Bi", "4e", 0.25, 0.25, 0.1235], ["Al", "4c", 0.25, 0.75, 0.75], ["Al", "4d", 0.25, 0.75, 0], ["Se", "16k", 0.0785, 0.5893, 0.1253]], "relaxed_in": "r²SCAN+rVV10", "starting_structure": "a calculated one from the Materials Project"}, "values": {"host_band_gap_eV": 3.02, "stable_charges": [1, 0, -1], "further_charges_may_be_stable": true, "transition_levels": [{"charges": "+1/0", "above_valence_band_eV": null, "below_conduction_band_eV": null}, {"charges": "0/-1", "above_valence_band_eV": 0.94, "below_conduction_band_eV": 2.08, "kind": "hole localised at the defect"}], "formation_energy_with_fermi_level_at_valence_band_top_eV": {"+1": 0.69, "0": 1.26, "-1": 2.19}, "formation_energy_with_fermi_level_in_mid_gap_eV": 0.69, "growth_for_these_energies": {"favours_the_defect": "most", "chemical_potentials_from_elements_at_0_K_eV": {"As": 0.0, "Se": -0.86}, "in_equilibrium_with": ["elemental As", "solid AlAs from the Materials Project", "solid BiAs (structure by analogy)"]}, "unpaired_electrons": {"+1": 0, "0": 1, "-1": 0}}, "ground_state": {"method": "r²SCAN+rVV10", "program": "our DFT code", "energy_above_hull_meV_per_atom": 0, "magnetic_order": "none"}, "notes_on_the_results": {"notes": ["Aligned by the mean electrostatic potential, HSE06's valence-band top lies 0.23 eV below r²SCAN+rVV10's, and its conduction-band bottom 0.13 eV above r²SCAN+rVV10's, whose gap is 2.66 eV with the supercell's settings. These values leave out spin–orbit coupling, which narrows the ground state's gap by 0.87 eV. Unless it is said below, a deep level stays put while those edges move, so its depth changes by that edge's shift.", "The level (+1/0) isn't settled, since if the localised hole comes out too deep, it comes out too near the valence band. The crossing (+1/−1) doesn't depend on that, and lies 0.75 eV above the valence-band top. At the level (0/−1) the hole is localised on and around one As (one with 2 Al and 1 Bi neighbours). Its energy is taken from the orbital that it empties, in the distorted cell with that orbital filled, since r²SCAN would spread it out, and moves with the valence-band top from r²SCAN to HSE06. In our tests holes that spread this far over their neighbours came out 0.2 to 0.3 eV too deep in a cell of the usual size.", "At a charge of −1, it has 2 Al at 2.42 Å and 1 Bi at 2.78 Å, where Se had 2 Al at 2.40 Å and 1 Bi at 2.96 Å. At a charge of +1, it has 2 Al at 2.46 Å and 1 Bi at 2.72 Å, where Se had 2 Al at 2.40 Å, and 2 Bi atoms have moved 0.7 to 0.8 Å off their sites. At a charge of +3, it has 2 Al at 2.50 Å and 2 Bi at 2.77 to 2.94 Å, where Se had 2 Al at 2.40 Å and 1 Bi at 2.96 Å, and 2 Bi atoms have moved 1.5 to 1.7 Å off their sites. At a charge of 0 the defect has the localised hole. 36% of its orbital is on one As, with 18% on one Se and 18% on one Bi, up to 5.7 Å away. The As's 2 bonds to Al, of 2.42 Å, lengthen by 0.02 Å, and its bond to Bi, of 2.78 Å, lengthens by 0.04 Å.", "The following capture's numbers are only for information, and aren't settled, since the carrier is loosely trapped, and in GaN such a one's emission came out 0.8 eV too low. At a charge of 0 the defect can capture an electron from the conduction-band bottom, which frees 2.08 eV. The atoms then move, by 4.6 amu^½ Å in mass-weighted distance, and give 0.37 eV to phonons, so the emission peaks at 1.71 eV. Of that relaxation, 0.13 eV is the correction for the cell's size, mostly for the ions' polarisation beyond it. The motion and its forces are only those within the cell. By the forces that set off that motion, the phonons' mean energy is 27 meV, and so the Huang–Rhys factor is 14. That makes the band 0.24 eV wide at half its height in the cold, and 0.34 eV at 300 K. The two states' parabolas cross 2.0 eV up, which is the classical barrier to capture without light. Any error in HSE06's gap passes into these energies.", "At a charge of +3 at least one starting structure didn't settle, or rearranged the whole cell, and is left out.", "At a charge of +3, but for the move of the valence-band top to HSE06's, holes are bound hardly more deeply than in the perfect crystal, if at all, and may lie on the host. So that charge isn't counted. By this method a hole also traps itself in the perfect crystal, by perhaps 0.26 eV, so no more than the rest of its depth binds it to the defect. Whether a charge more positive than +1 is stable isn't known, since that turns on an energy that this method can't give.", "These numbers aren't settled, and are only for information. With the Fermi level at the valence-band top, the formation energy came out at −0.09 eV at a charge of +3 and 0.42 eV at +2. Counted from the valence-band top, the runs put the level (+3/+1) at 0.39 eV and the level (+1/0) at 0.57 eV.", "With the Fermi level less than 0.82 eV below the conduction-band bottom its energy is below zero, so it would form until it had pushed the Fermi level back.", "The charge 0 is stable by only 0.18 eV, which is within this method's error, so it may not be stable at all. Only the nearest neighbours are listed, so longer bonds may be left out. In such a compound of Bi, HSE06's gap may be too wide as well as too narrow, and the levels' depths err with it. The edges' error also passes into the formation energies of charged states, and of those with a shallow or localised carrier.", "The remaining notes are on the crystal's structure and ground state.", "The ground state's band edges weren't searched for again with spin–orbit coupling, so its gap with that may be too wide."]}, "run_times": {"this_property": ["Our DFT code, r²SCAN single point (28 atoms, 18 k-points): 23 s on 4 vCPUs (AMD EPYC).", "Our DFT code, r²SCAN single point (28 atoms, 75 k-points): 14 s on 16 vCPUs (AMD EPYC).", "Our DFT code, r²SCAN single point with band energies, 6 runs (28 atoms, 18 k-points): from 11 s (bands at 8 k-points) to 19 s (bands at 30 k-points) on 16 vCPUs (AMD EPYC), summing to 1.7 min.", "Our DFT code, r²SCAN single point with band energies (28 atoms, 32 k-points, bands at 4 k-points): 33 s on 4 vCPUs (AMD EPYC).", "Our DFT code, HSE06 single point with band energies (28 atoms, 18 k-points, bands at 5 k-points): 3.6 min on 32 vCPUs (AMD EPYC).", "Our DFT code, r²SCAN DFPT Γ-point phonons, permittivity and Born charges with their ground state (28 atoms, 36 k-points, further k-points of its own for the field's response): 2.7 min on 16 vCPUs (AMD EPYC).", "pydefect, finite-size charge corrections, 41 runs: 2 to 5 s each on 4 vCPUs, summing to 2.4 min.", "Its runs, timed or not, include those on the perfect crystal, and any on an element, but not those behind its hull of competing phases."]}}